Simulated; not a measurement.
{"formula": "Pd7AlP2Te2", "space_group": "I4/mmm", "property": "optical response and colour of a metal", "method": {"name": "r²SCAN", "program": "dft", "known_error": "In our tests on 21 metals, its reflectance near 633 nm missed the measured one by 4 percentage points in the median, but by 19 to 28 in copper, TiN and AuAl₂, and in an earlier test by 38 in VN."}, "notes": ["The spectrum is that of independent particles, without local fields or spin–orbit coupling. The free electrons' damping isn't calculated, but taken as 0.1 eV. The transitions between bands are smeared by 0.1 eV, and their lifetimes, which would smooth peaks and dips, are left out.", "A reflectance is a flat surface's at normal incidence, and the colour is that of its mirror reflection in daylight. They and ε are means over polarisations. The film is free-standing and has that mean ε, and the sunlight is AM1.5G. The sphere is far smaller than the wavelength, and a value for a range is a mean over photon energy.", "The lowest plasmon is taken as the first energy at which ε₁ rises through zero with an ε₂ under 2, or under 5 if that zero is sharp. The strongest peak of energy loss can lie far higher. Over 8 eV ε₁ often grazes zero, so the plasmon can be many eV wide, and another zero could have counted. Its energy hasn't been tested against measurement."], "structure": {"cell": {"a": 3.905, "c": 28.307}, "sites": [["Pd", "2a", 0, 0, 0], ["Pd", "4e", 0, 0, 0.1969], ["Pd", "8g", 0, 0.5, 0.0696], ["Al", "2b", 0, 0, 0.5], ["P", "4e", 0, 0, 0.1153], ["Te", "4e", 0, 0, 0.2934]], "relaxed_in": "r²SCAN", "starting_structure": "a calculated one from the Alexandria database"}, "values": {"unscreened_plasma_energy_of_free_electrons_eV": 4.88, "least_unscreened_plasma_energy_over_polarisations_eV": 1.87, "polarisation_of_plasmon_and_onset": "across c", "lowest_plasmon_eV": 16.4, "interband_onset_eV": null, "reflectance_percent": {"450 nm": 64, "550 nm": 71, "633 nm": 69, "650 nm": 69}, "permittivity_at_633_nm": {"ε1": -12, "ε2": 28}, "interband_ε2": {"0.5 eV": 26, "0.75 eV": 33, "1 eV": 40, "1.25 eV": 45, "1.5 eV": 42, "2 eV": 27, "3 eV": 8.7, "5 eV": 4.7}, "plasmonic_quality_−ε1/ε2_at_633_nm": 0.44, "colour_CIELAB": {"L*": 87, "a*": -3, "b*": 5, "C*": 5}, "sunlight_absorbed_by_an_opaque_piece_percent": 32, "daylight_through_a_10_nm_film_percent": 19, "width_of_hyperbolic_range_eV": 0.28, "absorption_of_a_small_sphere_in_water_um2_per_um3": {"400 to 700 nm": 16, "700 to 1350 nm": 3.0}, "mean_interband_ε2_from_800_to_2500_nm": 39}, "ground_state": {"method": "r²SCAN", "program": "dft", "energy_above_hull_meV_per_atom": 52, "magnetic_order": "none"}, "notes_on_the_results": {"notes": ["The free electrons' plasma energy is 4.88 eV (5.8 across c and 1.9 along c). The plasmon is given for light polarised across c, where the crystal conducts best. That polarisation's ε₁ first rises through zero at 5.96 eV, but with an ε₂ of 3.4 that is too damped to count as a plasmon. With such a loss a zero counts only if its width is under a fifth of its energy, and this one's width is 2.28 eV. The lowest zero that is sharp, or has little loss, is the plasmon at 16.40 eV.", "Up to 8 eV, the mean ε₂ of the transitions between bands has local peaks of 46 at 1.3 eV and 5.0 at 6.3 eV. For light polarised across c, the ε₂ of the transitions between bands is already over 1 at 0.3 eV, the lowest energy that is looked at, so no onset is given. A clear window, in which it stays under 1 just above the plasmon, is looked for only where the plasmon lies under 5 eV.", "At 633 nm, depending on the polarisation, it reflects 70% across c and 67% along c, a contrast of 3 points.", "The absorption of a small sphere of it in water has no strong, clear peak between 0.5 and 5 eV, but rises to 90 μm² per μm³ by 5 eV. The sphere's plasmon needs ε₁ near −3.5 and a small ε₂.", "From 0.36 eV to 0.64 eV the crystal is hyperbolic: ε₁ is negative for one polarisation and positive for another, and in both larger in size than ε₂. The loss matters least at 0.47 eV, where ε is −114 + 63i across c and 35 + 19i along c. Its lower end is set by the positive ε₁, and just beyond it ε is 20 + 21i along c. Its upper end is set by the negative ε₁, and just beyond it ε is −41 + 41i across c."]}, "run_times": {"this_property": ["r²SCAN single point with independent-particle optics (12 atoms, 256 k-points, 128-point k-mesh for the optics, 188 bands, k·p interpolation between the k-points): 3.4 min on 4 vCPUs (Intel Xeon)."]}}